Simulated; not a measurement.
{"formula": "BaFe2Ga9", "space_group": "P6/mmm", "property": "magnetic ordering temperature, exchange couplings and magnons", "method": {"name": "r²SCAN linear response, with a classical Monte Carlo", "program": "The DFT code and UppASD 6.0.2"}, "notes": ["The spins are turned slightly, with all the electrons free to relax, and the energy is mapped on E = −Σ J e·e over pairs of unit vectors, so a positive J favours parallel spins.", "The Curie–Weiss temperature is much rougher than an ordering temperature, and can have the wrong sign where couplings compete.", "A coupling's neighbours are the number of such pairs that an atom of its first site has, on average.", "The remaining notes are on the crystal's structure and ground state.", "r²SCAN puts the magnetic metals Cr, Fe and Co too low in energy beside many of their compounds, so one that has been made can seem unstable, most of all where that element is among its competing phases.", "r²SCAN can give a metal moments that are too large, or that the real one lacks, and can choose the wrong order."], "caution": "Some of these results are doubtful; see the notes after them.", "values": {"neel_temperature_K": 198, "mean_field_temperature_K": 331, "curie_weiss_temperature_K": -33, "model_keeps_the_order": true, "magnon_bandwidth_meV": 264, "fastest_magnon_speed_km_per_s": 96, "mean_spins_with_what_they_induce_μB": {"Fe": 1.0}, "chief_couplings": [{"pair": "Fe–Fe", "distance_Å": 3.83, "neighbours": 2, "spins": "parallel", "J_meV": 24.6}, {"pair": "Fe–Fe", "distance_Å": 4.62, "neighbours": 3, "spins": "opposed", "J_meV": 1.4}, {"pair": "Fe–Fe", "distance_Å": 6.01, "neighbours": 6, "spins": "opposed", "J_meV": -8.2}, {"pair": "Fe–Fe", "distance_Å": 7.67, "neighbours": 2, "spins": "parallel", "J_meV": 4.2}, {"pair": "Fe–Fe", "distance_Å": 8.01, "neighbours": 6, "spins": "parallel", "J_meV": -1.7}, {"pair": "Fe–Fe", "distance_Å": 8.88, "neighbours": 12, "spins": "parallel", "J_meV": -1.1}, {"pair": "Fe–Fe", "distance_Å": 8.95, "neighbours": 6, "spins": "opposed", "J_meV": 1.7}]}, "structure": {"cell": {"a": 8.011, "c": 3.833}, "sites": [["Ba", "1a", 0, 0, 0], ["Fe", "2c", "1/3", "2/3", 0], ["Ga", "3f", 0.5, 0, 0], ["Ga", "6m", 0.2089, 0.4178, 0.5]], "relaxed_in": "r²SCAN", "starting_structure": "a calculated one, made by putting other elements into a structure from the Materials Project or the Crystallography Open Database and relaxing it with the learned potential PET-OMat"}, "ground_state": {"method": "r²SCAN", "program": "dft", "energy_above_hull_meV_per_atom": 48, "magnetic_order": "antiferromagnetic"}, "notes_on_the_results": {"notes": ["With all its spins parallel, the crystal lies 96 meV per spin above this order in r²SCAN, which is far more than in the model. So its spins don't follow the model, and none of these values can be relied on.", "In this calculation it is a metal.", "All of one atom's couplings add up to: Fe +85.5 meV. In such a sum each counts as positive where it favours this order. The model fades them out between 12 and 24 Å, and each sum is of the faded ones, though the chief couplings are given whole. In the model, parallel spins lie 47 meV per spin above this order, with the structure held.", "In the model this order is stable against every small turn, so no spiral, canting or other order lies lower.", "Moments this small change their size as they turn, which the model leaves out, so the temperatures may be wrong by a factor of two or more. Couplings that oppose this order cancel 35% of those that favour it. The Monte Carlo's figure is sensitive to errors in that share.", "The magnons are from linear spin-wave theory without anisotropy. The long waves' speed in the slowest direction couldn't be settled. The higher magnons would be broadened by the electrons' spin flips. The model holds these small moments at a fixed size, so its magnons may be far off.", "The response is on a k-mesh of 468 points, with a smearing of 0.1 eV.", "A metal's distant couplings converge slowly. In our test on 142 metals of up to 16 atoms, by the force theorem, a k-mesh 1.5 times as fine, with the couplings faded out by 36 Å, changed the mean-field temperature by a median 1%. It changed those stiffnesses and magnon speeds that we would give as values by a median 3%, and one in ten by over 14%, and it reversed the order's stability against small turns in 9 of the metals.", "The remaining notes are on the crystal's structure and ground state.", "Against the structure on which the magnetic orders were first compared, the lowest one's relaxation strains the crystal by up to 3.2% and shifts atoms by up to 0.05 Å."]}, "run_times": {"this_property": ["r²SCAN single point (12 atoms, 112 k-points, spin-polarised, light settings): 15 s on 4 vCPUs (AMD EPYC).", "r²SCAN single point with exchange couplings (12 atoms, 468 k-points, spin-polarised): 15 min on 8 vCPUs (Intel Xeon).", "UppASD, classical Heisenberg Monte Carlo temperature scan with the model's ground state and spin waves (2 spins and 522 couplings per cell, supercells of some thousands of spins): 4.2 min on 2 vCPUs (Intel Xeon).", "Together these used 2.2 vCPU-hours."]}}